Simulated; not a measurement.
{"subject": "A step of wet etching: the Si–O bond of Si(OH)₃–OH, attacked in water by HF, with no further water molecules", "context": "The molecule can be a dissolved product of etching. The etchant is met in dilute HF. Clusters and etchants are crossed systematically, so this needn't be a workable etch, and one step's rate isn't a film's etch rate.", "cluster_smiles": "O[Si:1](O)(O)[OH:2]", "etchant_smiles": "[FH:3]", "numbered_atoms": "1 is the centre, 2 leaves it, and 3 or an atom like it attacks. Protons on N, O, S and halogens are free to move, so the names are of the starting forms.", "total_charge": 0, "method": {"search": "A learned potential (OrbMol-v2), with a correction for the solvent that we fitted to DFT, searched at random for the complexes, intermediates and saddles, with protons passing directly or by way of the other molecules. It kept only paths on which the named etchant breaks the named bond, though a water may bind the centre too, and which leave the cluster's other bonds whole. So an attack by another of the molecules, on another bond or on a capping group may be faster. Most of that search ran on a quicker network that we taught to copy the potential, which then refined the lowest. All structures are closed shells, so no path by way of radicals, or of the solid's own electrons and holes, was searched.", "structures_and_vibrations": "B3LYP-D4 in PySCF, in a C-PCM continuum of water with SMD's radii (but at least 2 Å for metals), then converged the lowest candidates, followed each saddle downhill to both its ends by relaxations in short steps, and gave the vibrations, by differences of its forces. Its basis is def2-SVP on H to F, and def2-TZVP on heavier atoms without the main groups' f functions, with diffuse functions on N, chalcogens and halogens. Every structure, vibration and energy here is from DFT or beyond. ", "energies": "Final energies are single points by PySCF, in the def2-TZVPD basis with density fitting, in SMD's continuum of water at 25 °C, with SMD18's radii for Br and I and at least 2 Å for each metal. Elements past Kr have def2's scalar-relativistic core potentials, and there is no other relativity, no spin–orbit coupling and no counterpoise correction. The second continuum is C-PCM, with 1.2 times the van der Waals radii (1.32 Å for H, and at least 2.4 Å for metals) and no surface tensions. The values in a vacuum are on the same structures. There most ions with two or more negative charges don't bind their last electrons, which only the basis holds in. CCSD(T) is a composite estimate of its basis limit in a vacuum, with ωB97M-V's solvation energy added: Hartree–Fock in quadruple zeta, MP2's correlation extrapolated from triple and quadruple zeta (both by PySCF), and Psi4's DLPNO-CCSD(T) less its local MP2 in triple zeta, with its normal cut-offs, but for a tight one on pairs and looser ones on triples. The bases are jun-cc-pV(n+d)Z for H, B to F and Al to Cl, cc-pwCVnZ for the d block, and aug-cc-pwCVnZ less its highest diffuse shell for the heavier p block, with core potentials from Cu on. The d block's outer cores and the heavier p block's d shells are correlated, and other cores are frozen. On 14 small reactions of ours, the local approximation was 0.014 eV (0.6% of their mean size) from canonical CCSD(T) on average, and at most 0.04 eV (3%), and bound every complex a little too weakly.", "charges_and_bond_orders": "Charges, Wiberg's bond orders (both in intrinsic atomic orbitals) and frontier levels are ωB97M-V's in SMD. Atoms are numbered by their lines in that point's own structure, and angles are in degrees.", "free_energies": "A free energy adds to each method's energy the zero-point and thermal terms of a rigid rotor and harmonic oscillator, with Grimme's free-rotor entropy for soft modes, at 1 mol/L. Each state is the lowest arrangement that was found for it, with no symmetry number or entropy of conformers, so values are for one bond. Changes of conformer and of hydrogen bonds, the moves of protons away from an intermediate's centre or within the reactants' and products' complexes, and a metal's uptake of water are all taken to be fast.", "barriers_and_rates": "The barrier is the largest rise in free energy along the path, from the separate reactants, their complex, or any intermediate that is reached before that rise's top. B3LYP-D4, with estimated thermal terms, judges which minima off the path are so reached. But where such a minimum seemed deep enough to raise the barrier, and its way in lay within about 30 kJ/mol of that top, ωB97M-V at 25 °C settles it for all methods. Every method's barrier is along the path that is lowest by ωB97M-V, which needn't be its own lowest. Rates are Eyring's, with no tunnelling or recrossing. The continuum is that of pure water at 25 °C at every temperature, which is a rough stand-in for a hot or concentrated bath, and its own entropy is counted in the energy. Bringing molecules together costs a gas's entropy here, so a barrier from the separate reactants probably grows too fast with temperature, by roughly 15 kJ/mol in 100 K, and these rates give no reliable activation energy."}, "known_errors": "These calculations missed their check against measurements, in every method. On 31 measured rates of molecules in water, ωB97M-V's barriers are 13 kJ/mol (17%) off on average, which is over a hundredfold in rate. It orders 49 of 53 clearly different pairs of molecules' rates rightly, but its differences are about as far off as the measured ones are large. Against 19 etch rates of Si, Ge and their compounds, each taken as one site's barrier, it's 27 kJ/mol (30%) off, and orders only 16 of 21 clear pairs rightly, so it doesn't predict selectivities. Its 22 activation energies are 30 kJ/mol (51%) too low on average. No molecule tested an oxidation, fluoride's attack on Si, or any bond of Si or Ge but Si–O, and nothing tested HfO₂, ZrO₂, a low-k film or any III–V compound but AlN. For Si–O bonds, ωB97M-V's barriers are 13 kJ/mol (19%) too high on average for four methylsiloxanes with H₃O⁺ and OH⁻, but 30 (30%) too low against six etch rates of silica. In our own tests, three new searches in place of the one, with an earlier and less thorough way of following them up, moved 102 barriers by 4 kJ/mol (6%) on average, 13 of them by over 10, and by at most 26. Converging and vibrating the structures again in a triple-zeta basis on every atom moved 21 smaller cases' barriers by 1.2 kJ/mol (1.4%) on average, and by at most 4. The forces leave out the grid's response. Adding it, on a finer grid, moved 34 structures' free energies by 0.3 kJ/mol on average (0.4% of a typical barrier), and by at most 3.", "separate_reactants": {"about": "The zero of every level is the cluster alone at 1 mol/L, and the etchant together with its waters at 1 mol/L, each in the continuum.", "cluster": {"centre": "Si2", "centre's_charge": 1.97, "centre's_neighbours": [{"atoms": "Si2–O5", "group": "OH, which leaves", "length_ang": 1.635, "bond_order": 0.75, "charge": -0.92, "hydrogen_bonds_accepted": 0}, {"atoms": "Si2–O1", "group": "OH", "length_ang": 1.635, "bond_order": 0.75, "charge": -0.92, "hydrogen_bonds_accepted": 0, "angle_from_the_leaving_atom": 114}, {"atoms": "Si2–O3", "group": "OH", "length_ang": 1.635, "bond_order": 0.75, "charge": -0.92, "hydrogen_bonds_accepted": 0, "angle_from_the_leaving_atom": 101}, {"atoms": "Si2–O4", "group": "OH", "length_ang": 1.635, "bond_order": 0.75, "charge": -0.92, "hydrogen_bonds_accepted": 0, "angle_from_the_leaving_atom": 114}], "highest_filled_eV": -11.397, "lowest_empty_eV": 0.559}, "etchant_with_its_waters": {"molecules": "HF", "highest_filled_eV": -14.328}}, "mechanism": "associative: the centre takes a new group, and the bond breaks afterwards", "lowest_path_found": [{"point": "the reactants' complex", "molecules": "SiH₄O₄ + HF", "free_energy_at_25_C_kJ_per_mol": {"ωB97M-V": 7.0, "PBE0-D3(BJ)": 3.6, "r²SCAN-D4": 2.7, "LC-ωPBE-D3(BJ)": 6.5, "CCSD(T)": 8.5, "ωB97M-V in C-PCM": 5.2}, "energy_without_thermal_terms_by_ωB97M-V_kJ_per_mol": -27.5, "centre": "Si2", "centre's_charge": 1.98, "centre's_neighbours": [{"atoms": "Si2–O5", "group": "OH, which leaves", "length_ang": 1.652, "bond_order": 0.69, "charge": -0.86, "hydrogen_bonds_accepted": 1}, {"atoms": "Si2–O1", "group": "OH", "length_ang": 1.629, "bond_order": 0.76, "charge": -0.91, "hydrogen_bonds_accepted": 0, "angle_from_the_leaving_atom": 113}, {"atoms": "Si2–O3", "group": "OH", "length_ang": 1.629, "bond_order": 0.76, "charge": -0.91, "hydrogen_bonds_accepted": 0, "angle_from_the_leaving_atom": 100}, {"atoms": "Si2–O4", "group": "OH", "length_ang": 1.628, "bond_order": 0.77, "charge": -0.91, "hydrogen_bonds_accepted": 0, "angle_from_the_leaving_atom": 113}]}, {"point": "saddle 1", "what": "Between the two ends of its descents, Si2–F6 forms and H8 moves from F6 to O5.", "unstable_mode_per_cm": "339i", "that_mode_mostly_changes": ["F6–H8"], "free_energy_at_25_C_kJ_per_mol": {"ωB97M-V": 94.2, "PBE0-D3(BJ)": 96.3, "r²SCAN-D4": 88.3, "LC-ωPBE-D3(BJ)": 96.1, "CCSD(T)": 105.5, "ωB97M-V in C-PCM": 99.3}, "energy_without_thermal_terms_by_ωB97M-V_kJ_per_mol": 53.8, "centre": "Si2", "centre's_charge": 1.96, "centre's_neighbours": [{"atoms": "Si2–O5", "group": "OH₂, which leaves", "length_ang": 1.757, "bond_order": 0.5, "charge": -0.7, "hydrogen_bonds_accepted": 0}, {"atoms": "Si2–O1", "group": "OH", "length_ang": 1.627, "bond_order": 0.78, "charge": -0.91, "hydrogen_bonds_accepted": 0, "angle_from_the_leaving_atom": 110}, {"atoms": "Si2–O3", "group": "OH", "length_ang": 1.629, "bond_order": 0.78, "charge": -0.9, "hydrogen_bonds_accepted": 0, "angle_from_the_leaving_atom": 116}, {"atoms": "Si2–O4", "group": "OH", "length_ang": 1.639, "bond_order": 0.73, "charge": -0.93, "hydrogen_bonds_accepted": 0, "angle_from_the_leaving_atom": 96}, {"atoms": "Si2–F6", "group": "F", "length_ang": 2.242, "bond_order": 0.2, "charge": -0.72, "hydrogen_bonds_accepted": 0, "angle_from_the_leaving_atom": 68}], "other_changing_bonds": [{"atoms": "O5–H8", "length_ang": 1.032, "bond_order": 0.62}, {"atoms": "F6–H8", "length_ang": 1.49, "bond_order": 0.17}]}, {"point": "intermediate 1", "what": "an adduct", "molecules": "SiH₅O₄F", "free_energy_at_25_C_kJ_per_mol": {"ωB97M-V": 3.1, "PBE0-D3(BJ)": 8.2, "r²SCAN-D4": 0.5, "LC-ωPBE-D3(BJ)": 7.2, "CCSD(T)": 7.3, "ωB97M-V in C-PCM": 8.1}, "energy_without_thermal_terms_by_ωB97M-V_kJ_per_mol": -45.9, "note": "It's the same molecule as intermediate 2, but for its conformer and any protons away from the centre, with a like group named as the one that leaves. So no saddle need be crossed between them.", "centre": "Si2", "centre's_charge": 1.95, "centre's_neighbours": [{"atoms": "Si2–O5", "group": "OH₂, which leaves", "length_ang": 2.011, "bond_order": 0.3, "charge": -0.68, "hydrogen_bonds_accepted": 0}, {"atoms": "Si2–O1", "group": "OH", "length_ang": 1.657, "bond_order": 0.72, "charge": -0.92, "hydrogen_bonds_accepted": 0, "angle_from_the_leaving_atom": 85}, {"atoms": "Si2–O3", "group": "OH", "length_ang": 1.654, "bond_order": 0.72, "charge": -0.92, "hydrogen_bonds_accepted": 0, "angle_from_the_leaving_atom": 83}, {"atoms": "Si2–O4", "group": "OH", "length_ang": 1.655, "bond_order": 0.72, "charge": -0.92, "hydrogen_bonds_accepted": 0, "angle_from_the_leaving_atom": 82}, {"atoms": "Si2–F6", "group": "F", "length_ang": 1.681, "bond_order": 0.54, "charge": -0.63, "hydrogen_bonds_accepted": 0, "angle_from_the_leaving_atom": 178}]}, {"point": "saddle 2", "what": "Between the two ends of its descents, Si2–O5 breaks.", "unstable_mode_per_cm": "76i", "that_mode_mostly_changes": ["Si2–O5"], "free_energy_at_25_C_kJ_per_mol": {"ωB97M-V": 2.3, "PBE0-D3(BJ)": 7.7, "r²SCAN-D4": 0.1, "LC-ωPBE-D3(BJ)": 7.6, "CCSD(T)": 6.3, "ωB97M-V in C-PCM": 7.1}, "energy_without_thermal_terms_by_ωB97M-V_kJ_per_mol": -43.7, "note": "By ωB97M-V, with the thermal terms, it lies under a neighbouring minimum, and so is no barrier from that side.", "centre": "Si2", "centre's_charge": 1.96, "centre's_neighbours": [{"atoms": "Si2–O5", "group": "OH₂, which leaves", "length_ang": 2.187, "bond_order": 0.23, "charge": -0.71, "hydrogen_bonds_accepted": 0}, {"atoms": "Si2–O1", "group": "OH", "length_ang": 1.648, "bond_order": 0.73, "charge": -0.92, "hydrogen_bonds_accepted": 0, "angle_from_the_leaving_atom": 80}, {"atoms": "Si2–O3", "group": "OH", "length_ang": 1.648, "bond_order": 0.73, "charge": -0.92, "hydrogen_bonds_accepted": 0, "angle_from_the_leaving_atom": 80}, {"atoms": "Si2–O4", "group": "OH", "length_ang": 1.644, "bond_order": 0.74, "charge": -0.91, "hydrogen_bonds_accepted": 0, "angle_from_the_leaving_atom": 87}, {"atoms": "Si2–F6", "group": "F", "length_ang": 1.655, "bond_order": 0.56, "charge": -0.62, "hydrogen_bonds_accepted": 0, "angle_from_the_leaving_atom": 177}]}, {"point": "the products' complex", "molecules": "SiH₃O₃F + H₂O", "free_energy_at_25_C_kJ_per_mol": {"ωB97M-V": -30.9, "PBE0-D3(BJ)": -32.6, "r²SCAN-D4": -36.6, "LC-ωPBE-D3(BJ)": -28.8, "CCSD(T)": -31.0, "ωB97M-V in C-PCM": -30.1}, "energy_without_thermal_terms_by_ωB97M-V_kJ_per_mol": -62.1, "centre": "Si2", "centre's_charge": 2.01, "centre's_neighbours": [{"atoms": "Si2–O5", "group": "OH₂, which leaves", "length_ang": 3.746, "bond_order": 0, "charge": -0.76, "hydrogen_bonds_accepted": 1}, {"atoms": "Si2–O1", "group": "OH", "length_ang": 1.626, "bond_order": 0.76, "charge": -0.92, "hydrogen_bonds_accepted": 0}, {"atoms": "Si2–O3", "group": "OH", "length_ang": 1.626, "bond_order": 0.76, "charge": -0.92, "hydrogen_bonds_accepted": 0}, {"atoms": "Si2–O4", "group": "OH", "length_ang": 1.613, "bond_order": 0.81, "charge": -0.94, "hydrogen_bonds_accepted": 0}, {"atoms": "Si2–F6", "group": "F", "length_ang": 1.612, "bond_order": 0.61, "charge": -0.59, "hydrogen_bonds_accepted": 0}], "imaginary_modes_counted_as_real_per_cm": ["2i"]}], "barrier": {"at_25_C_kJ_per_mol": {"ωB97M-V": 94.2, "PBE0-D3(BJ)": 96.3, "r²SCAN-D4": 88.3, "LC-ωPBE-D3(BJ)": 96.1, "CCSD(T)": 105.5, "ωB97M-V in C-PCM": 99.3}, "range_over_the_methods_kJ_per_mol": 17.2, "that_range_as_percent_of_ωB97M-V's_barrier": 18, "by_ωB97M-V_it_runs": "from the separate reactants to saddle 1", "its_parts_by_ωB97M-V_kJ_per_mol": {"energy_in_a_vacuum": 53.5, "the_continuum": 0.3, "zero_point_energy": 9.1, "thermal_enthalpy": -3.8, "minus_T_times_entropy": 35.2}, "the_same_rise_by_the_structures'_B3LYP-D4_kJ_per_mol": 101.0}, "rates": [{"celsius": 25, "barrier_by_ωB97M-V_kJ_per_mol": 94.2, "log10_of_the_rate_per_second_with_1_mol_per_L_of_etchant": {"ωB97M-V": -3.7, "PBE0-D3(BJ)": -4.1, "r²SCAN-D4": -2.7, "LC-ωPBE-D3(BJ)": -4.0, "CCSD(T)": -5.7, "ωB97M-V in C-PCM": -4.6}, "log10_of_the_dilute_rate_constant_from_the_separate_reactants_by_ωB97M-V_L_per_mol_s": -3.7}, {"celsius": 80, "barrier_by_ωB97M-V_kJ_per_mol": 100.9, "log10_of_the_rate_per_second_with_1_mol_per_L_of_etchant": {"ωB97M-V": -2.1, "PBE0-D3(BJ)": -2.3, "r²SCAN-D4": -1.2, "LC-ωPBE-D3(BJ)": -2.3, "CCSD(T)": -3.7, "ωB97M-V in C-PCM": -2.8}}], "another_path": {"mechanism": "associative: the centre takes a new group, and the bond breaks afterwards", "points": ["the reactants' complex", {"point": "saddle 3", "what": "Between the two ends of its descents, Si2–F6 forms and H11 moves from F6 to O1.", "unstable_mode_per_cm": "332i", "that_mode_mostly_changes": ["F6–H11"], "free_energy_at_25_C_kJ_per_mol": {"ωB97M-V": 95.3, "PBE0-D3(BJ)": 97.3, "r²SCAN-D4": 89.4, "LC-ωPBE-D3(BJ)": 97.2, "CCSD(T)": 106.6, "ωB97M-V in C-PCM": 100.3}, "energy_without_thermal_terms_by_ωB97M-V_kJ_per_mol": 51.9, "centre": "Si2", "centre's_charge": 1.96, "centre's_neighbours": [{"atoms": "Si2–O5", "group": "OH, which leaves", "length_ang": 1.626, "bond_order": 0.78, "charge": -0.9, "hydrogen_bonds_accepted": 0}, {"atoms": "Si2–O1", "group": "OH₂", "length_ang": 1.766, "bond_order": 0.49, "charge": -0.7, "hydrogen_bonds_accepted": 0, "angle_from_the_leaving_atom": 114}, {"atoms": "Si2–O3", "group": "OH", "length_ang": 1.626, "bond_order": 0.78, "charge": -0.91, "hydrogen_bonds_accepted": 0, "angle_from_the_leaving_atom": 123}, {"atoms": "Si2–O4", "group": "OH", "length_ang": 1.638, "bond_order": 0.73, "charge": -0.92, "hydrogen_bonds_accepted": 0, "angle_from_the_leaving_atom": 100}, {"atoms": "Si2–F6", "group": "F", "length_ang": 2.247, "bond_order": 0.2, "charge": -0.72, "hydrogen_bonds_accepted": 0, "angle_from_the_leaving_atom": 83}], "other_changing_bonds": [{"atoms": "O1–H11", "length_ang": 1.031, "bond_order": 0.62}, {"atoms": "F6–H11", "length_ang": 1.496, "bond_order": 0.16}]}, {"point": "intermediate 2", "what": "an adduct", "molecules": "SiH₅O₄F", "free_energy_at_25_C_kJ_per_mol": {"ωB97M-V": 3.3, "PBE0-D3(BJ)": 8.5, "r²SCAN-D4": 0.7, "LC-ωPBE-D3(BJ)": 7.4, "CCSD(T)": 7.5, "ωB97M-V in C-PCM": 8.5}, "energy_without_thermal_terms_by_ωB97M-V_kJ_per_mol": -46.1, "note": "It's the same molecule as intermediate 1, but for its conformer and any protons away from the centre, with a like group named as the one that leaves. So no saddle need be crossed between them.", "centre": "Si2", "centre's_charge": 1.95, "centre's_neighbours": [{"atoms": "Si2–O5", "group": "OH, which leaves", "length_ang": 1.654, "bond_order": 0.72, "charge": -0.92, "hydrogen_bonds_accepted": 0}, {"atoms": "Si2–O1", "group": "OH₂", "length_ang": 2.011, "bond_order": 0.3, "charge": -0.68, "hydrogen_bonds_accepted": 0, "angle_from_the_leaving_atom": 83}, {"atoms": "Si2–O3", "group": "OH", "length_ang": 1.657, "bond_order": 0.72, "charge": -0.92, "hydrogen_bonds_accepted": 0, "angle_from_the_leaving_atom": 118}, {"atoms": "Si2–O4", "group": "OH", "length_ang": 1.654, "bond_order": 0.72, "charge": -0.92, "hydrogen_bonds_accepted": 0, "angle_from_the_leaving_atom": 120}, {"atoms": "Si2–F6", "group": "F", "length_ang": 1.681, "bond_order": 0.54, "charge": -0.63, "hydrogen_bonds_accepted": 0, "angle_from_the_leaving_atom": 96}]}, "intermediate 1", "saddle 2", "the products' complex"], "barrier_at_25_C_kJ_per_mol": {"ωB97M-V": 95.3, "PBE0-D3(BJ)": 97.3, "r²SCAN-D4": 89.4, "LC-ωPBE-D3(BJ)": 97.2, "CCSD(T)": 106.6, "ωB97M-V in C-PCM": 100.3}}, "net_reaction": {"about": "That bond's reaction with the neutral reagent, between separate molecules in the continuum with no explicit water, each at 1 mol/L but for water, which is pure. Against eight measured equilibria, ωB97M-V's net reactions are 28 kJ/mol (109%) too favourable for the four in which HF replaces a borate's OH, and 6 (47%) off on average for the rest. Against the NBS tables (Wagman et al., J. Phys. Chem. Ref. Data 11, Suppl. 2, 1982), ωB97M-V in SMD hydrates a lone HF 14 kJ/mol (43%) too weakly, and a water 4 kJ/mol (16%) too strongly, which by itself makes the side with HF too high.", "smiles": "F + O[Si](O)(O)O >> O + O[Si](O)(O)F", "free_energy_at_25_C_kJ_per_mol": {"ωB97M-V": -34.2, "PBE0-D3(BJ)": -32.8, "r²SCAN-D4": -36.2, "LC-ωPBE-D3(BJ)": -33.0, "CCSD(T)": -35.1, "ωB97M-V in C-PCM": -31.8}, "energy_without_thermal_terms_by_ωB97M-V_kJ_per_mol": -40.0}, "starts_in_the_search": 15169, "series": ["Si–OH, with OH or OSiH₃ on the centre, in which what changes is the number of OSiH₃ groups on the centre", "Si–OH, with OH or F on the centre, in which what changes is the number of F groups on the centre", "Si(OH)₃ bound to a precursor's leftover group, in which what changes is the group that leaves", "Si–OH, with OH or CH₃ on the centre, in which what changes is the number of CH₃ groups on the centre", "Si(OH)₃–OH with each etchant"], "structures_ang": {"the separate cluster": ["O -0.570 -1.533 0.011", "Si 0.000 -0.001 0.001", "O -1.111 1.107 -0.460", "O 1.263 -0.134 -1.029", "O 0.416 0.558 1.480", "H -1.345 -1.737 0.555", "H -1.536 1.007 -1.324", "H 1.793 0.654 -1.218", "H 1.091 0.079 1.984"], "the reactants' complex": ["O 0.994 -1.211 1.266", "Si 0.588 -0.061 0.187", "O 0.514 -0.573 -1.357", "O 1.703 1.090 0.478", "O -0.957 0.489 0.394", "F -2.931 0.199 -1.142", "H 0.480 -2.031 1.299", "H 1.294 -0.982 -1.762", "H 1.701 1.900 -0.053", "H -1.220 0.871 1.246", "H -2.165 0.309 -0.555"], "saddle 1": ["O 1.187 -1.255 -0.395", "Si 0.374 0.106 -0.025", "O -0.053 1.169 -1.183", "O 1.388 0.957 0.941", "O -0.824 -0.214 1.220", "F -1.380 -1.043 -0.820", "H 0.675 -1.907 -0.900", "H -1.528 -0.662 0.613", "H 2.043 1.542 0.534", "H -1.165 0.469 1.828", "H -0.716 0.838 -1.811"], "intermediate 1": ["O -1.224 -0.122 -1.001", "Si -0.006 0.355 0.016", "O -0.271 0.268 1.646", "O 1.542 0.364 -0.568", "O 0.367 -1.609 0.232", "F -0.272 2.008 -0.132", "H -1.735 0.608 -1.382", "H -0.546 1.105 2.050", "H 1.850 1.230 -0.873", "H -0.367 -2.139 0.587", "H 0.662 -2.065 -0.576"], "saddle 2": ["O -1.185 -0.659 -0.993", "Si 0.303 -0.184 -0.467", "O 0.705 1.408 -0.596", "O 1.030 -1.077 0.706", "O -0.953 0.659 1.113", "F 1.217 -0.779 -1.713", "H -1.176 -1.208 -1.792", "H 1.386 1.600 -1.258", "H 0.721 -0.973 1.617", "H -0.506 1.173 1.806", "H -1.543 0.041 1.576"], "the products' complex": ["O 1.839 -0.599 0.629", "Si 0.997 0.720 0.186", "O 1.224 0.780 -1.423", "O -0.537 0.770 0.679", "O -2.257 -1.116 -0.078", "F 1.661 2.022 0.865", "H 1.802 -0.904 1.548", "H 0.752 1.445 -1.947", "H -1.973 -2.003 0.195", "H -1.174 0.056 0.391", "H -2.333 -1.170 -1.044"], "saddle 3": ["O -0.005 -0.339 1.355", "Si 0.240 -0.077 -0.375", "O -0.900 -0.873 -1.218", "O 1.616 -0.934 -0.614", "O 0.765 1.413 -0.761", "F -1.529 1.063 0.413", "H 0.714 -0.264 2.011", "H -1.800 -0.524 -1.114", "H 1.570 -1.901 -0.581", "H 0.114 2.114 -0.597", "H -0.785 0.323 1.479"], "intermediate 2": ["O 1.165 -1.173 -0.216", "Si -0.277 0.218 -0.044", "O 0.427 0.576 1.412", "O -1.266 -1.105 -0.129", "O 0.426 0.811 -1.419", "F -1.503 1.364 0.049", "H 1.145 -1.877 0.454", "H -0.011 1.288 1.904", "H -2.210 -0.904 -0.045", "H 0.028 1.630 -1.749", "H 2.075 -0.828 -0.216"]}, "run_times": ["search by a learned potential (OrbMol-v2) plus a model of solvation (11 atoms): 814 s on 16 vCPUs (AMD EPYC).", "convergence of saddles, with the descents to their ends, by B3LYP-D4 in C-PCM water, in PySCF, 3 runs (11 atoms): 144 to 214 s each on 4 vCPUs (AMD EPYC, Intel Xeon).", "relaxation of the lowest candidates by B3LYP-D4 in C-PCM water, in PySCF, 8 runs (2 to 11 atoms): 12 to 179 s each on 4 vCPUs (AMD EPYC).", "vibrations by B3LYP-D4 in C-PCM water, in PySCF, 11 runs (2 to 11 atoms): 7 to 244 s each on 4 vCPUs (AMD EPYC, Intel Xeon).", "search by a learned potential (OrbMol-v2) plus a model of solvation, 4 runs (2 to 9 atoms): 10 to 208 s each on 4 vCPUs (AMD EPYC).", "def2-TZVPD single points in PySCF, in four functionals in SMD water, and in ωB97M-V also in C-PCM and a vacuum, 11 runs (2 to 11 atoms): 11 to 168 s each on 4 vCPUs (AMD EPYC, Intel Xeon)."]}